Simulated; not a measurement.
{"formula": "GaAl3P4", "space_group": "P-43m", "property": "a dopant's or impurity's charge states, levels and formation energy", "of": {"defect": "Cu on Ga's site"}, "series": ["Guests on Ga's site in GaAl3P4 (P-43m)", "Cu on Ga's site in different crystals"], "results": {"r²SCAN": {"method": {"name": "r²SCAN supercell at one k-point, searched from several starting structures in PBEsol, corrected for its size, and set against HSE06's band edges, with the energies of the states that are stable or nearly so from a larger supercell of 96 atoms", "program": "VASP 6.6.1 for the supercells and the alignment of the band edges, and our DFT code for the host's permittivities, gap in HSE06 and competing phases, with our own scripts for the search, the relaxations and the size correction", "known_error": "As it's run here, against 45 measured levels of 3d metals on a site (19 in Si or Ge), this method was 0.21 eV off on average, or 17% of the gap (101% at worst), and mostly too high, where guessing mid-gap is 24% off. Any that it didn't find in the gap (8) count as at its edge. That missed our pass mark, since it often mistook the change from one guest to another. As it's run here, 30 levels of 3d metals were 0.19 eV from measured ones on average, or 22% of their mean depth, and mostly too high. Any that it didn't find in the gap (1) count as at its edge. The tests of the method as it's run here weren't blind: the calculation, and our rules for which values count, were refined after results on those cases had been seen, though nothing was fitted to them. With earlier builds and no larger supercell, a blind test passed our mark on 28 levels of Ti to Cu, nearly all in tetrahedral semiconductors, whose depths were 0.18 eV from measured ones on average (21% of the mean depth), though both in gaps of over 3.5 eV were 0.8 eV too high. Formation energies were checked only for 8 interstitial 3d metals in Si, and were 0.43 eV (16%) from measured ones on average, and mostly too low.", "formation_energies": "They are VASP's, all lowered by 0.01 eV, which is our DFT code's difference from it on single points at a charge of −1, each with its own elements. That is because VASP's PAW files here are lighter."}, "values": {"host_band_gap_in_HSE06_eV": 2.31, "stable_charges": [1, 0, -1, -2], "transition_levels": [{"charges": "+1/0", "above_valence_band_eV": 0.16, "below_conduction_band_eV": 2.15}, {"charges": "0/-1", "above_valence_band_eV": 0.8, "below_conduction_band_eV": 1.51}, {"charges": "-1/-2", "above_valence_band_eV": 1.31, "below_conduction_band_eV": 0.99}], "formation_energy_with_fermi_level_at_valence_band_top_eV": {"+2": 2.51, "+1": 1.69, "0": 1.85, "-1": 2.65, "-2": 3.96}, "formation_energy_with_fermi_level_in_mid_gap_eV": 1.49, "growth_for_these_energies": {"favours_the_defect": "most", "chemical_potentials_from_elements_at_0_K_eV": {"Cu": -0.08, "Ga": -0.84}, "in_equilibrium_with": ["solid Cu₂P from Alexandria", "solid CuP₂ from the Materials Project", "solid GaP from the Materials Project"]}, "unpaired_electrons": {"+1": 3, "0": 2, "-1": 1, "-2": 0}, "capture_of_a_carrier": {"charge_before": -2, "captures": "hole", "zero_phonon_line_eV": 1.31, "relaxation_energy_eV": 0.17, "mean_phonon_energy_meV": 36, "huang_rhys_factor": 4.8, "classical_barrier_to_nonradiative_capture_eV": 1.89, "emission_peak_if_radiative_eV": 1.14, "emission_width_at_300_K_eV": 0.24}}, "bader_charges": {"method": "Bader's partition of r²SCAN's density in our DFT code, on VASP's structures and spins, in units of e. They are usually much smaller than formal charges.", "by_the_cell's_charge": {"+1": {"guest": 0.4, "atom_that_it_replaces": 0.93, "nearest_neighbours": [{"element": "P", "count": 4, "mean_charge": -1.66, "in_the_perfect_crystal": -1.89}]}, "0": {"guest": 0.39, "atom_that_it_replaces": 0.93, "nearest_neighbours": [{"element": "P", "count": 4, "mean_charge": -1.78, "in_the_perfect_crystal": -1.89}]}, "−1": {"guest": 0.37, "atom_that_it_replaces": 0.93, "nearest_neighbours": [{"element": "P", "count": 4, "mean_charge": -1.9, "in_the_perfect_crystal": -1.89}]}, "−2": {"guest": 0.27, "atom_that_it_replaces": 0.93, "nearest_neighbours": [{"element": "P", "count": 4, "mean_charge": -2.01, "in_the_perfect_crystal": -1.89}]}}}, "second_code": {"method": "Our DFT code repeated the stable states in r²SCAN as single points on VASP's structures and spins, with its own PAW files and its own energies of the elements. It then searched each for a lower electronic state, with the spin free and the atoms held. The structures, the band edges, any change in a larger supercell and any hydrogen-like estimate are taken from the first calculation, so those aren't checked.", "levels_above_valence_band": {"(+1/0)": {"VASP_eV": 0.16, "dft_eV": 0.16, "difference_as_percent_of_the_gap": -0.1}, "(0/−1)": {"VASP_eV": 0.8, "dft_eV": 0.8, "difference_as_percent_of_the_gap": -0.2}, "(−1/−2)": {"VASP_eV": 1.31, "dft_eV": 1.31, "difference_as_percent_of_the_gap": 0.0}}, "formation_energy_from_the_elements_in_mid_gap": {"VASP_eV": 2.26, "dft_eV": 2.25, "difference_as_percent": -0.6}, "search_by_charge": {"+1": "It found no state more than 0.05 eV lower.", "0": "It found no state more than 0.05 eV lower.", "−1": "It found no state more than 0.05 eV lower.", "−2": "It found no state more than 0.05 eV lower."}}, "g0w0": {"method": "Our DFT code ran G₀W₀ from r²SCAN, without spin–orbit coupling, on the host's own cell, with a k-mesh of 3×3×3, and on the defect's closed shells, with the supercell's 48 sites and one k-point. A closed shell's quasiparticle gives the level with the atoms held, and our own code corrects that for the cell's size, taking its charge as a point. VASP's energy of the relaxation that follows is added where an electron leaves, and subtracted where one arrives. A level that takes several electrons at once is the mean of its steps. These levels weren't converged in the cell's size or checked against measurements, and a d or f level can depend strongly on the functional from which G₀W₀ starts.", "host's_gap_eV": 2.62, "levels": {"(−1/−2)": {"r²SCAN's_level_as_percent_of_HSE06's_gap": 57, "G₀W₀'s_level_above_its_valence_band_eV": 1.43, "as_percent_of_its_gap": 55, "steps": [{"from_charge": -2, "to_charge": -1, "G₀W₀'s_level_with_the_atoms_held_eV": 1.26, "r²SCAN's_relaxation_energy_eV": 0.17}]}}}}, "HSE06": {"method": {"name": "HSE06 supercell at one k-point, with the atoms relaxed from where r²SCAN left them after a search in PBEsol, and also from where the other hybrid did, and corrected for its size, with r²SCAN's changes of energy in a larger supercell of 96 atoms", "program": "Our DFT code, after the semilocal runs in VASP 6.6.1, with our own scripts for the search, the relaxations and the size correction", "known_error": "As it's run here, against 45 measured levels of 3d metals on a site (19 in Si or Ge), this method was 0.18 eV off on average, or 16% of the gap (101% at worst), where guessing mid-gap is 24% off. Any that it didn't find in the gap (7) count as at its edge. That missed our pass mark, since it often mistook the change from one guest to another. As it's run here, 30 levels of 3d metals were 0.18 eV from measured ones on average, or 21% of their mean depth. Any that it didn't find in the gap (5) count as at its edge. The tests of the method as it's run here weren't blind: the calculation, and our rules for which values count, were refined after results on those cases had been seen, though nothing was fitted to them."}, "values": {"host_band_gap_eV": 2.31, "stable_charges": [1, 0, -1, -2], "transition_levels": [{"charges": "+1/0", "above_valence_band_eV": 0.02, "below_conduction_band_eV": 2.29}, {"charges": "0/-1", "above_valence_band_eV": 0.63, "below_conduction_band_eV": 1.67}, {"charges": "-1/-2", "above_valence_band_eV": 1.21, "below_conduction_band_eV": 1.1}], "capture_of_a_carrier": {"charge_before": -2, "captures": "hole", "zero_phonon_line_eV": 1.21, "relaxation_energy_eV": 0.19, "mean_phonon_energy_meV": 37, "huang_rhys_factor": 5.1, "classical_barrier_to_nonradiative_capture_eV": 1.38, "emission_peak_if_radiative_eV": 1.02, "emission_width_at_300_K_eV": 0.25}}}, "DD-RSH-CAM": {"method": {"name": "DD-RSH-CAM supercell at one k-point, with the atoms relaxed from where r²SCAN left them after a search in PBEsol, and also from where the other hybrid did, and corrected for its size, with r²SCAN's changes of energy in a larger supercell of 96 atoms", "program": "Our DFT code, after the semilocal runs in VASP 6.6.1, with our own scripts for the search, the relaxations and the size correction", "known_error": "As it's run here, against 42 measured levels of 3d metals on a site (19 in Si or Ge), this method was 0.23 eV off on average, or 19% of the gap (89% at worst), where guessing mid-gap is 24% off. Any that it didn't find in the gap (7) count as at its edge. That missed our pass mark, since it often mistook the change from one guest to another. It gave no value for 3 more. As it's run here, 27 levels of 3d metals were 0.44 eV from measured ones on average, or 51% of their mean depth. We count that as a miss. Any that it didn't find in the gap (7) count as at its edge. It gave no value for 3 more, which may be the harder ones. The tests of the method as it's run here weren't blind: the calculation, and our rules for which values count, were refined after results on those cases had been seen, though nothing was fitted to them."}, "values": {"host_band_gap_eV": 2.46, "stable_charges": [0, -1, -2], "transition_levels": [{"charges": "0/-1", "above_valence_band_eV": 0.44, "below_conduction_band_eV": 2.02}, {"charges": "-1/-2", "above_valence_band_eV": 1.84, "below_conduction_band_eV": 0.62}], "capture_of_a_carrier": {"charge_before": -2, "captures": "hole", "zero_phonon_line_eV": 1.84, "relaxation_energy_eV": 0.19, "mean_phonon_energy_meV": 38, "huang_rhys_factor": 5.0, "classical_barrier_to_nonradiative_capture_eV": 3.59, "emission_peak_if_radiative_eV": 1.65, "emission_width_at_300_K_eV": 0.25}}}}, "agreement": "The functionals r²SCAN, HSE06 and DD-RSH-CAM agree that this defect can turn negative (an acceptor level), but not on whether it can also turn positive (a donor level): in r²SCAN and HSE06 it is stable at a charge of +1, 0, −1 and −2; in DD-RSH-CAM at 0, −1 and −2. A level counts here however deep it is, and needn't dope the crystal. Of the levels that can be compared, (−1/−2) differs most: r²SCAN, HSE06 and DD-RSH-CAM put it 57%, 52% and 75% of the way up their gaps, and differ by 23% of the gap. These results aren't independent: the hybrids start from r²SCAN's structures and spins, or from each other's, and try no other charge, and r²SCAN takes HSE06's band edges.", "formation_energy_from_the_elements_in_mid_gap": {"about": "The guest comes from its element at 0 K, and any atom that it replaces returns to its own, so no compound limits their chemical potentials. The Fermi level is in the middle of HSE06's gap, and each method has its own lowest charge there. The elements have r²SCAN's structures and magnetic orders in each method, but for weak moments and moves worth under 0.05 eV, and any change that r²SCAN found in a larger supercell is added in each. Unless it's noted otherwise, the r²SCAN and rev-vdW-DF2 values are VASP's, shifted by our DFT code's difference from it on single points in r²SCAN. The HSE06 value comes from the same code and supercells as its levels, with no dispersion forces. The rev-vdW-DF2 value comes from single points in VASP on r²SCAN's structures and spins, at each charge within 0.5 eV of the lowest in r²SCAN. HSE06's and rev-vdW-DF2's formation energies haven't been checked against measurements.", "r²SCAN": {"program": "VASP, shifted towards our DFT code", "charge": -1, "energy_eV": 2.25}, "HSE06": {"program": "our DFT code", "charge": -1, "energy_eV": 2.31, "by_charge_with_fermi_level_at_valence_band_top_eV": {"+1": 2.81, "0": 2.83, "−1": 3.46, "−2": 4.67}}, "rev-vdW-DF2": {"program": "VASP, shifted towards our DFT code", "charge": -1, "energy_eV": 2.01}, "agreement": {"on_the_sign": "they agree", "spread_eV": 0.3, "spread_as_percent_of_the_mean_size": 14}}, "explaining_quantities": {"about": "These are for the first supercell, and the charges that came out stable, except those whose energy is only an estimate. Each functional relaxes from the last one's structure, and stops once it's predicted to gain under 8 meV more (16 in r²SCAN, after its first step), so distances may be a few hundredths of an Å off its own minimum, or still the last one's. One k-point can split bonds that should be equal, by as much as 6% for a soft centre in a narrow gap, and so a splitting of that size doesn't show a real distortion. A guest's move off its site may be false too. Orbitals are Kohn–Sham ones at the supercell's one k-point, which misses the band edges, and count from that functional's own valence-band top with no correction for the cell's charge, so they aren't transition levels. The nearest atoms needn't all be bonded.", "host_band_edges_on_r²SCAN's_structure_with_the_mean_potentials_aligned": {"r²SCAN": {"valence_band_top_eV": 0.0, "conduction_band_bottom_eV": 1.94}, "HSE06": {"valence_band_top_eV": -0.29, "conduction_band_bottom_eV": 2.02}}, "host_static_permittivity_in_r²SCAN_principal_values": [10.0, 10.0, 10.0], "r²SCAN": {"moments_and_shares": "within VASP's atomic spheres", "nearest_atoms_of_the_replaced_atom_Å": {"P": [2.37, 2.37, 2.37, 2.37]}, "by_charge": {"+1": {"nearest_atoms_Å": {"P": [2.32, 2.32, 2.32, 2.32]}, "guest_off_its_site_Å": 0.0, "largest_move_of_a_host_atom_Å": 0.06, "the_cell's_moment_μB": 3, "moment_on_the_guest_μB": 0.5, "highest_filled_orbital": {"eV": -0.41, "percent_on_the_guest": 13}, "lowest_empty_orbital": {"eV": -0.06, "percent_on_the_guest": 32}}, "0": {"nearest_atoms_Å": {"P": [2.29, 2.3, 2.35, 2.35]}, "guest_off_its_site_Å": 0.08, "largest_move_of_a_host_atom_Å": 0.09, "the_cell's_moment_μB": 2, "moment_on_the_guest_μB": 0.41, "highest_filled_orbital": {"eV": -0.11, "percent_on_the_guest": 33}, "lowest_empty_orbital": {"eV": 0.26, "percent_on_the_guest": 37}}, "-1": {"nearest_atoms_Å": {"P": [2.31, 2.31, 2.32, 2.32]}, "guest_off_its_site_Å": 0.01, "largest_move_of_a_host_atom_Å": 0.09, "the_cell's_moment_μB": 1, "moment_on_the_guest_μB": 0.28, "highest_filled_orbital": {"eV": 0.22, "percent_on_the_guest": 42}, "lowest_empty_orbital": {"eV": 0.54, "percent_on_the_guest": 47}}, "-2": {"nearest_atoms_Å": {"P": [2.3, 2.3, 2.31, 2.31]}, "guest_off_its_site_Å": 0.01, "largest_move_of_a_host_atom_Å": 0.07, "the_cell's_moment_μB": 0, "highest_filled_orbital": {"eV": 0.65, "percent_on_the_guest": 58}, "lowest_empty_orbital": {"eV": 2.48, "percent_on_the_guest": 2}}}}, "HSE06": {"moments_and_shares": "Hirshfeld's and Voronoi's, in our DFT code", "nearest_atoms_of_the_replaced_atom_Å": {"P": [2.37, 2.37, 2.37, 2.37]}, "by_charge": {"+1": {"nearest_atoms_Å": {"P": [2.34, 2.34, 2.34, 2.35]}, "guest_off_its_site_Å": 0.01, "largest_move_of_a_host_atom_Å": 0.04, "the_cell's_moment_μB": 3, "moment_on_the_guest_μB": 0.57, "highest_filled_orbital": {"eV": -0.5, "percent_on_the_guest": 5}, "lowest_empty_orbital": {"eV": 0.35, "percent_on_the_guest": 19}}, "0": {"nearest_atoms_Å": {"P": [2.3, 2.31, 2.36, 2.37]}, "guest_off_its_site_Å": 0.09, "largest_move_of_a_host_atom_Å": 0.09, "the_cell's_moment_μB": 2, "moment_on_the_guest_μB": 0.47, "highest_filled_orbital": {"eV": -0.21, "percent_on_the_guest": 14}, "lowest_empty_orbital": {"eV": 0.68, "percent_on_the_guest": 22}}, "-1": {"nearest_atoms_Å": {"P": [2.33, 2.33, 2.33, 2.33]}, "guest_off_its_site_Å": 0.01, "largest_move_of_a_host_atom_Å": 0.09, "the_cell's_moment_μB": 1, "moment_on_the_guest_μB": 0.37, "highest_filled_orbital": {"eV": 0.04, "percent_on_the_guest": 16}, "lowest_empty_orbital": {"eV": 1.09, "percent_on_the_guest": 34}}, "-2": {"nearest_atoms_Å": {"P": [2.32, 2.32, 2.32, 2.32]}, "guest_off_its_site_Å": 0.01, "largest_move_of_a_host_atom_Å": 0.07, "the_cell's_moment_μB": 0, "highest_filled_orbital": {"eV": 0.43, "percent_on_the_guest": 27}, "lowest_empty_orbital": {"eV": 2.88, "percent_on_the_guest": 1}}}}, "DD-RSH-CAM": {"moments_and_shares": "Hirshfeld's and Voronoi's, in our DFT code", "nearest_atoms_of_the_replaced_atom_Å": {"P": [2.38, 2.38, 2.38, 2.38]}, "by_charge": {"0": {"nearest_atoms_Å": {"P": [2.34, 2.35, 2.36, 2.65]}, "guest_off_its_site_Å": 0.17, "largest_move_of_a_host_atom_Å": 0.12, "the_cell's_moment_μB": 2, "moment_on_the_guest_μB": 0.91, "highest_filled_orbital": {"eV": -0.43, "percent_on_the_guest": 4}, "lowest_empty_orbital": {"eV": 0.66, "percent_on_the_guest": 9}}, "-1": {"nearest_atoms_Å": {"P": [2.38, 2.38, 2.38, 2.38]}, "guest_off_its_site_Å": 0.0, "largest_move_of_a_host_atom_Å": 0.05, "the_cell's_moment_μB": 1, "moment_on_the_guest_μB": 0.86, "highest_filled_orbital": {"eV": -0.23, "percent_on_the_guest": 7}, "lowest_empty_orbital": {"eV": 2.97, "percent_on_the_guest": 43}}, "-2": {"nearest_atoms_Å": {"P": [2.34, 2.34, 2.34, 2.34]}, "guest_off_its_site_Å": 0.01, "largest_move_of_a_host_atom_Å": 0.07, "the_cell's_moment_μB": 0, "highest_filled_orbital": {"eV": 0.32, "percent_on_the_guest": 19}, "lowest_empty_orbital": {"eV": 3.06, "percent_on_the_guest": 1}}}}}, "structure": {"host": {"relaxed_in": "r²SCAN", "relaxed_by": "our DFT code", "cell": {"a": 5.473}, "sites": [["Ga", "1a", 0, 0, 0], ["Al", "3c", 0, 0.5, 0.5], ["P", "4e", 0.2502, 0.2502, 0.2502]], "starting_structure": "an ordered model of a disordered alloy, made by putting other elements into a structure from the Materials Project or the Crystallography Open Database and relaxing it with the learned potential PET-OMat"}, "defect_in_r²SCAN": {"supercell_vectors_Å": [[-5.473, -5.473, 5.473], [-5.473, 5.473, 5.473], [-5.473, 0.0, -10.945]], "the_16_nearest_atoms_from_the_guest_by_charge_Å": {"+1": [["P", 1.35, -1.33, -1.34], ["P", 1.35, 1.34, 1.34], ["P", -1.34, 1.34, -1.34], ["P", -1.35, -1.34, 1.34], ["Al", 0.03, -2.72, 2.72], ["Al", -0.03, -2.72, -2.73], ["Al", -2.73, -2.72, -0.03], ["Al", 2.73, -2.72, 0.02], ["Al", -0.02, 2.73, 2.73], ["Al", -2.73, 0.02, 2.73], ["Al", 0.02, 2.73, -2.74], ["Al", -2.73, 2.73, 0.02], ["Al", 2.74, -0.02, 2.73], ["Al", -2.74, -0.01, -2.74], ["Al", 2.74, 2.74, -0.03], ["Al", 2.74, 0.02, -2.74]], "0": [["P", 1.4, -1.21, -1.34], ["P", -1.4, -1.21, 1.36], ["P", -1.36, 1.41, -1.29], ["P", 1.34, 1.4, 1.32], ["Al", 0.0, -2.61, -2.69], ["Al", 0.0, -2.61, 2.71], ["Al", -2.74, -2.63, 0.02], ["Al", 2.74, -2.63, 0.0], ["Al", -2.74, 0.07, -2.7], ["Al", 2.73, 0.07, 2.72], ["Al", 0.01, 2.78, -2.69], ["Al", -0.01, 2.78, 2.71], ["Al", 2.76, 0.08, -2.74], ["Al", -2.76, 0.09, 2.76], ["Al", 2.73, 2.8, -0.01], ["Al", -2.74, 2.81, 0.03]], "-1": [["P", 1.35, 1.29, 1.37], ["P", 1.35, -1.28, -1.37], ["P", -1.37, -1.28, 1.36], ["P", -1.37, 1.28, -1.36], ["Al", 2.7, 2.68, 0.02], ["Al", 2.7, -2.68, -0.03], ["Al", -0.03, 2.68, -2.71], ["Al", -0.03, -2.68, 2.71], ["Al", 0.01, 2.69, 2.71], ["Al", 0.02, -2.68, -2.71], ["Al", -2.72, 2.68, -0.01], ["Al", -2.72, -2.68, 0.02], ["Al", 2.73, 0.02, 2.75], ["Al", 2.75, -0.02, -2.75], ["Al", -2.75, 0.02, -2.75], ["Al", -2.76, -0.02, 2.75]], "-2": [["P", -1.32, -1.33, 1.33], ["P", 1.33, -1.33, -1.33], ["P", 1.33, 1.34, 1.33], ["P", -1.33, 1.34, -1.33], ["Al", 2.7, 0.05, 2.7], ["Al", -2.7, 0.05, -2.7], ["Al", -2.7, -0.04, 2.7], ["Al", 2.7, -0.04, -2.7], ["Al", 2.7, 2.71, 0.04], ["Al", -2.7, 2.71, -0.04], ["Al", 0.03, 2.71, 2.7], ["Al", -0.03, 2.71, -2.7], ["Al", -2.7, -2.71, 0.05], ["Al", 2.7, -2.71, -0.05], ["Al", 0.05, -2.71, -2.71], ["Al", -0.05, -2.71, 2.71]]}}}, "notes": {"on all the methods": ["Charges from +4 to −4 were calculated, in a supercell of 48 atoms whose images lie 9.5 Å apart. There, at one mean-value k-point, away from Γ, VASP relaxed 45 defect structures with PBEsol, and then, with r²SCAN, the best at each charge that the defect held. A relaxation stops, often at its first step in the second functional, once it is predicted to gain under 4 meV more in the first or 8 meV in the second (16 after its first step), and that gain is counted. One that runs out of steps may have up to 50 meV left. The size correction (after Kumagai and Oba) uses a static permittivity of 10.0. Of the structures in PBEsol, 16 began from random distortions, at charges of +1, 0, −1 and −2. Where PBEsol left other forms near the best there, the lowest few were relaxed in r²SCAN too. That stage found no clearly lower state that is counted.", "Only the nearest neighbours are listed, so longer bonds may be left out.", "Every value leaves out spin–orbit coupling, which in r²SCAN narrows the host's gap by 0.02 eV (1%).", "The host was relaxed with its symmetry kept. On a coarser k-mesh that both codes took, VASP's gap with the supercell's PAW files differs from our DFT code's in HSE06 by +0.003 eV (+0.1%), and in DD-RSH-CAM by +0.009 eV (+0.4%).", "DD-RSH-CAM's share of exact exchange comes from the electronic permittivity in r²SCAN, and wasn't made self-consistent. Fitted to the screening in the random-phase approximation on r²SCAN's bands, its inverse range is 1.24 Å⁻¹.", "The search can still miss a lower structure. In 91 settled defects of a random sample, twelve further random starting structures at each charge that they held lowered the least energy at some Fermi level by over 0.1 eV in 11, in r²SCAN's first supercell. The median of those falls was 0.4 eV (17% of the gap), and the largest 1.9 eV. Counting unstable charges too, 27 of 424 states fell by over 0.1 eV. This record's values include no such further random structures.", "To scale any error here, 0.1 eV is 4.3% of this crystal's gap in HSE06. The tests and other runs of ours that the methods' notes cite mostly used earlier builds of the programs."], "on r²SCAN": ["Aligned by the mean electrostatic potential, HSE06's valence-band top lies 0.29 eV below r²SCAN's, and its conduction-band bottom 0.08 eV above r²SCAN's, whose gap is 1.94 eV with the supercell's settings. Unless it is said below, a deep level stays put while those edges move, so its depth changes by that edge's shift.", "With r²SCAN, VASP also relaxed the states that are stable or nearly so in a larger supercell, of 96 atoms whose images lie 13.4 Å apart, and corrected them likewise. That changed their energies by −0.30 eV at +1, −0.19 eV at 0, −0.05 eV at −1 and −0.04 eV at −2. The results include those changes, while the structures and the relaxation that follows a capture are the first cell's. Any other charge takes the change of the nearest one that was repeated. Counting from the valence-band top, the first cell alone gave (+1/0) at 0.05 eV; (0/−1) at 0.66 eV; (−1/−2) at 1.31 eV. A still larger cell might move (+1/0) and (0/−1) by up to as much again, either way.", "At a charge of −2, it has 4 P at 2.31 Å, where Ga had 4 P at 2.37 Å. At a charge of −1, with one unpaired electron and 45% of the atoms' spin on one Cu, it has 4 P at 2.31 Å, where Ga had 4 P at 2.37 Å. At a charge of 0, with two unpaired electrons and 49% of the atoms' spin on one Cu and one P, it has 4 P at 2.29 to 2.35 Å, where Ga had 4 P at 2.37 Å. At a charge of +1, with three unpaired electrons, it has 4 P at 2.32 Å, where Ga had 4 P at 2.37 Å.", "These energies put the crystal 3 meV per atom above its competing phases of other formulas, which is within the functional's error, so it is taken as level with them, which narrows the chemical potentials' range or fixes them.", "At a charge of −2 the defect can capture a hole from the valence-band top, which frees 1.31 eV. The atoms then move, by 1.4 amu^½ Å in mass-weighted distance, and give 0.17 eV to phonons, so the emission peaks at 1.14 eV. Of that relaxation, 0.05 eV is the correction for the cell's size, mostly for the ions' polarisation beyond it. The motion and its forces are only those within the cell. By the forces that set off that motion, the phonons' mean energy is 36 meV, and so the Huang–Rhys factor is 4.8. That makes the band 0.19 eV wide at half its height in the cold, and 0.24 eV at 300 K. The two states' parabolas cross 1.9 eV up, which is the classical barrier to capture without light. Any error in HSE06's gap passes into these energies. Stiff modes rule the phonons' mean energy, so the Huang–Rhys factor is a lower bound. This isn't the light of a transition within Cu's own d or f shells, which wasn't calculated. In our tests of an earlier version of this method in GaN, emission peaks were 0.15 to 0.9 eV too low, or 4 to 26% of its gap.", "Where Cu has a partly filled d or f shell, its levels are less sure, since r²SCAN misplaces such a shell.", "These numbers aren't settled, and are only for information. With the Fermi level at the valence-band top, the formation energy came out at 5.09 eV at a charge of +4.", "With the Fermi level at the valence-band top, the formation energy is 3.43 eV at a charge of +3. By these runs that charge is never stable, and in a larger cell the defect may not keep it.", "With the Fermi level less than 0.33 eV below the conduction-band bottom its energy is below zero, so it would form until it had pushed the Fermi level back.", "At a charge of +2, where it isn't stable, the last carriers may be the band's own, which only so small a cell holds near the defect. The level (+1/0) lies inside r²SCAN's own valence band, and would leave the gap if it moved with that edge to HSE06's.", "The chemical potentials rest on energies at 0 K in r²SCAN, by our DFT code, of the elements, the host and any competing phases, each relaxed within its symmetry and searched for lower magnetic states in small cells. Those phases were picked from lists of known and predicted crystals by earlier calculations and learned potentials' estimates, so one may have been missed. Unmeasured cells that seem to be only the host with a little of the guest weren't counted.", "The potentials depend on a compound of which our lists have no measured structure. If it isn't really so stable, the defect would usually cost less."], "on HSE06": ["Our DFT code then relaxed the perfect cell and eight of the defect's structures in HSE06, on the same lattice. The perfect cell's atoms hardly moved. The valence-band top and the gap of 2.31 eV are HSE06's by our DFT code for the crystal's own cell, whose atoms were relaxed likewise, but on a k-mesh and with its symmetry kept. That hardly changed the gap.", "At each structure's end our DFT code searched for a lower electronic state, with the net spin free. The atoms were held in that search, so it can miss a state that is lower only once they have moved. For the states that count it found none more than 0.03 eV lower.", "At a charge of 0 the defect was also relaxed from the structure and spin that it has in DD-RSH-CAM, which gave no clearly lower state that it holds tightly.", "With r²SCAN, VASP also relaxed the states that are stable or nearly so in a larger supercell, of 96 atoms whose images lie 13.4 Å apart, and corrected them likewise. That changed their energies by −0.30 eV at +1, −0.19 eV at 0, −0.05 eV at −1 and −0.04 eV at −2. HSE06 wasn't run in that cell, and its energies at those charges are given the same changes. A still larger cell might move a level by up to as much again, either way. Any other charge takes the change of the nearest one that was repeated.", "As the Fermi level rises through the gap, the defect's charge goes from +1 to 0, then −1, then −2. (+1/0) lies 0.02 eV above the valence-band top and 2.29 eV below the conduction-band bottom. (0/−1) lies 0.63 eV above the valence-band top and 1.67 eV below the conduction-band bottom. (−1/−2) lies 1.21 eV above the valence-band top and 1.10 eV below the conduction-band bottom.", "Counting from the valence-band top, the study from r²SCAN's energies, in the same gap, has (+1/0) at 0.16 eV; (0/−1) at 0.80 eV; (−1/−2) at 1.31 eV.", "At a charge of −2, it has 4 P at 2.32 Å, where Ga had 4 P at 2.37 Å. At a charge of −1, with one unpaired electron and 37% of the atoms' spin on one Cu, it has 4 P at 2.33 Å, where Ga had 4 P at 2.37 Å. At a charge of 0, with two unpaired electrons and 54% of the atoms' spin on one Cu and two P, it has 4 P at 2.30 to 2.37 Å, where Ga had 4 P at 2.37 Å. At a charge of +1, with three unpaired electrons and 67% of the atoms' spin on one Cu and four P, it has 4 P at 2.34 Å, where Ga had 4 P at 2.37 Å.", "The defect's own relaxation in HSE06 gained 0.03 eV at +4, 0.03 eV at +3, 0.02 eV at +2, 0.02 eV at +1, 0.01 eV at 0, 0.01 eV at −1 and 0.01 eV at −2.", "At a charge of −2 the defect can capture a hole from the valence-band top, which frees 1.21 eV. The atoms then move, by 1.6 amu^½ Å in mass-weighted distance, and give 0.19 eV to phonons, so the emission peaks at 1.02 eV. Of that relaxation, 0.05 eV is the correction for the cell's size, mostly for the ions' polarisation beyond it. The motion and its forces are only those within the cell. By the forces that set off that motion, the phonons' mean energy is 37 meV, and so the Huang–Rhys factor is 5.1. That makes the band 0.20 eV wide at half its height in the cold, and 0.25 eV at 300 K. The two states' parabolas cross 1.4 eV up, which is the classical barrier to capture without light. Any error in HSE06's gap passes into these energies. Stiff modes rule the phonons' mean energy, so the Huang–Rhys factor is a lower bound. This isn't the light of a transition within Cu's own d or f shells, which wasn't calculated. This hybrid's light, as it's calculated here, wasn't checked against measurement.", "Where Cu has a partly filled d or f shell, its levels are less sure, since its starting structures and spins come from semilocal functionals, and a hybrid too can misplace such a shell.", "The level (+1/0) lies so near the valence-band top that the charge +1 may not be stable.", "The search can miss holes that are trapped on separate anions, and the hybrid was given a further start for them only where its notes say so, on one choice of atoms. So a state with several holes may lie lower than any here, by some tenths of an eV or more, which would move or add levels on the valence band's side."], "on DD-RSH-CAM": ["Our DFT code then relaxed the perfect cell and eight of the defect's structures in DD-RSH-CAM, on the same lattice. The perfect cell's atoms moved by up to 0.01 Å, which gained 0.01 eV, and the defect's structures were given the same moves beforehand. The valence-band top and the gap of 2.46 eV are DD-RSH-CAM's by our DFT code for the crystal's own cell, whose atoms were relaxed likewise, but on a k-mesh and with its symmetry kept. That widened the gap by 0.01 eV. DD-RSH-CAM's share of exact exchange falls from 100% at short range to 13% at long range, which is the inverse of the crystal's electronic permittivity, and is half way between at 0.4 Å.", "At each structure's end our DFT code searched for a lower electronic state, with the net spin free. The atoms were held in that search, so it can miss a state that is lower only once they have moved. For the states that count it found none more than 0.03 eV lower.", "At a charge of 0 the defect was also relaxed from the structure and spin that it has in HSE06, which gave no clearly lower state that it holds tightly.", "With r²SCAN, VASP also relaxed the states that are stable or nearly so in a larger supercell, of 96 atoms whose images lie 13.4 Å apart, and corrected them likewise. That changed their energies by −0.30 eV at +1, −0.19 eV at 0, −0.05 eV at −1 and −0.04 eV at −2. DD-RSH-CAM wasn't run in that cell, and its energies at those charges are given the same changes. A still larger cell might move a level by up to as much again, either way. Any other charge takes the change of the nearest one that was repeated.", "As the Fermi level rises through the gap, the defect's charge goes from 0 to −1, then −2. (0/−1) lies 0.44 eV above the valence-band top and 2.02 eV below the conduction-band bottom. (−1/−2) lies 1.84 eV above the valence-band top and 0.62 eV below the conduction-band bottom. No positive state was found to be stable in the gap (though the crossing (+1/0) lies only 0.15 eV inside the valence band).", "Counting from the valence-band top, the study from r²SCAN's energies, in HSE06's gap of 2.3 eV, has (+1/0) at 0.16 eV; (0/−1) at 0.80 eV; (−1/−2) at 1.31 eV. That puts (+1/0) 2.15 eV, (0/−1) 1.51 eV and (−1/−2) 0.99 eV below HSE06's conduction-band bottom.", "At a charge of −2, it has 4 P at 2.34 Å, where Ga had 4 P at 2.38 Å. At a charge of −1, with one unpaired electron and 86% of the atoms' spin on one Cu, it has 4 P at 2.38 Å, where Ga had 4 P at 2.38 Å. At a charge of 0, with two unpaired electrons and 67% of the atoms' spin on one Cu and one P, it has 4 P at 2.34 to 2.65 Å, where Ga had 4 P at 2.38 Å.", "In DD-RSH-CAM some of the charge is in a band at a charge of +3, so that state is left out.", "The defect's own relaxation in DD-RSH-CAM gained 0.07 eV at +4, 0.12 eV at +2, 0.04 eV at +1, 0.16 eV at 0, 0.09 eV at −1 and 0.02 eV at −2.", "At a charge of −2 the defect can capture a hole from the valence-band top, which frees 1.84 eV. The atoms then move, by 1.3 amu^½ Å in mass-weighted distance, and give 0.19 eV to phonons, so the emission peaks at 1.65 eV. Of that relaxation, 0.06 eV is the correction for the cell's size, mostly for the ions' polarisation beyond it. The motion and its forces are only those within the cell. By the forces that set off that motion, the phonons' mean energy is 38 meV, and so the Huang–Rhys factor is 5.0. That makes the band 0.20 eV wide at half its height in the cold, and 0.25 eV at 300 K. The two states' parabolas cross 3.6 eV up, which is the classical barrier to capture without light. Any error in DD-RSH-CAM's gap passes into these energies. Stiff modes rule the phonons' mean energy, so the Huang–Rhys factor is a lower bound. This isn't the light of a transition within Cu's own d or f shells, which wasn't calculated. This hybrid's light, as it's calculated here, wasn't checked against measurement.", "Where Cu has a partly filled d or f shell, its levels are less sure, since its starting structures and spins come from semilocal functionals, and a hybrid too can misplace such a shell.", "The search can miss holes that are trapped on separate anions, and the hybrid was given a further start for them only where its notes say so, on one choice of atoms. So a state with several holes may lie lower than any here, by some tenths of an eV or more, which would move or add levels on the valence band's side."]}, "run_times": ["HSE06 single point, with a search for lower states, in our DFT code, 2 runs (48 atoms): 78 to 408 s each on 8 vCPUs (AMD EPYC).", "HSE06 relaxation, with a search for lower states, in our DFT code, 10 runs (48 atoms): 37 to 1,081 s each on 8 vCPUs (AMD EPYC, Intel Xeon).", "HSE06 band edges of the host in our DFT code, 2 runs (8 atoms): 6 to 11 s each on 16 vCPUs (AMD EPYC, Intel Xeon).", "HSE06 relaxation of the host's own cell in our DFT code (8 atoms): 13 s on 8 vCPUs (AMD EPYC).", "DD-RSH-CAM single point, with a search for lower states, in our DFT code, 2 runs (48 atoms): 105 to 3,120 s each on 8 vCPUs (AMD EPYC, Intel Xeon).", "DD-RSH-CAM relaxation, with a search for lower states, in our DFT code, 9 runs (48 atoms): 64 to 2,654 s each on 8 vCPUs (AMD EPYC, Intel Xeon).", "DD-RSH-CAM band edges of the host in our DFT code, 2 runs (8 atoms): 10 to 30 s each on 16 vCPUs (AMD EPYC, Intel Xeon).", "DD-RSH-CAM relaxation of the host's own cell in our DFT code (8 atoms): 17 s on 8 vCPUs (AMD EPYC).", "HSE06 single point of a reference in our DFT code, 2 runs (1 to 4 atoms): 14 to 24 s each on 8 vCPUs (AMD EPYC).", "r²SCAN single point, with a search for lower states, in our DFT code, 5 runs (48 atoms): 29 to 152 s each on 8 vCPUs (AMD EPYC, Intel Xeon).", "r²SCAN single point of a reference in our DFT code, 2 runs (1 to 4 atoms): 4 s each on 8 vCPUs (AMD EPYC).", "G₀W₀ of the host in our DFT code (8 atoms): 7 s on 16 vCPUs (AMD EPYC).", "G₀W₀ of a doped supercell in our DFT code (48 atoms): 87 s on 16 vCPUs (AMD EPYC)."]}